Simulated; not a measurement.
{"step": "Ti(NH2)Cl2* + H* → Ti(NH2)Cl* + HCl*", "face": "TiN(100)", "about": "Part of a network of reactions for the thermal atomic layer deposition of TiN on itself. The slab was cut from the crystal at rev-vdW-DF2's lattice (a = 4.230 Å), and is 6.4 Å thick, with its lowest 50% of atoms held and N and Ti outermost. In rev-vdW-DF2 it had the lowest surface energy of 6 endings with the film's own formula, of 6 low-index faces that aren't polar, each in its smallest cell. In rev-vdW-DF2's tests of this slab with Cl, CO and an adatom, a finer k-mesh than the energies' moved an energy of adsorption by up to 0.03 eV (1.4%), a wider cell (where the site was the same) by 0.010 eV (0.5%), and more held layers by 0.12 eV (6.2%), where the percentages are of those energies' mean size. Its low work function can bring the program's warning of density in the vacuum, but 7.5 Å more vacuum moved the energies of NH₃, NH₂ and Br by under 0.001 eV (0.1% of their binding). Vibrations are taken on a rigid slab, so by the reduced mass the stretch of a bond to one of its N, other than H's, can be a quarter or more too low.", "method": "Plane-wave PAW DFT in our DFT code. rev-vdW-DF2 made the structures and vibrations, from starts that learned potentials proposed, and r²SCAN+rVV10, optB88-vdW and RPBE are single points on those structures. optB88-vdW is close kin to rev-vdW-DF2, so their agreement shows little, and RPBE has no dispersion, so it binds large fragments too weakly. A star marks what is adsorbed. Each fragment is alone in its cell on a clean face, where a film that grows is crowded and rough. Energies are electronic, with no zero-point energy unless they say so. The slab is Ti48N48, with its lowest 48 atoms held, in a cell of 1.07 nm² by 22.5 Å, with a dipole correction. Its k-mesh is 2×2 shifted for structures and 3×3 for energies, which are extrapolated from a Gaussian smearing of 0.2 eV. Each energy had a search for lower electronic states. rev-vdW-DF2's also tested for a magnet, and the other methods have spin only where it found one. Wavenumbers are with the slab held still, so by the reduced mass the stretch of a bond to one of its atoms is too low, by up to about half where that atom is much the lighter. Reactants and products are each at their lowest found, and apart, from runs that aren't among those timed here. Atoms count as bonded within 1.22 times the sum of their covalent radii plus 0.1 Å, and hollows of different stacking aren't told apart.", "search": "The learned potential PET-MAD began 36 scans and 80 guesses with the bonds half made, and refined the lowest. Another learned potential climbed from 32 copies of the lowest tops. DFT tried 1 of the lowest paths, and a lower one may exist. Moves between sites and conformers are taken to be faster than the step. One calculator jumped between all these structures, which is the likely cause of any warning on its trajectory's energy.", "known_errors": ["Against 15 barriers of small molecules on Ru, Rh, Ir and NiAl, derived from measurements (three are those of functionals that match molecular beams, one of them RPBE), the mean absolute error was 0.41 eV (46% of the mean size) in rev-vdW-DF2, 0.50 (55%) in r²SCAN+rVV10, 0.35 (39%) in optB88-vdW and 0.16 (18%) in RPBE. On average rev-vdW-DF2 put the 7 from the gas 0.56 eV (77%) too low, the 5 splittings on the surface 0.29 eV (31%) too low and the 3 recombinations 0.28 eV (22%) too high. In rev-vdW-DF2, 29 differences between them of over 0.2 eV (0.87 on average) were 58% off, and 86% had the right sign. So rev-vdW-DF2 missed our pass mark (0.2 eV and 25%, with differences under 50% off and 85% right in sign). RPBE met it. Trends between faces are barely tested. No measured case had a halogen, a precursor or a large ligand, or was on Mo or a silicide.", "In all 26 whole reactions that were checked against tabulated enthalpies (of metal halides, carbonyls and RuO₄), all four methods put the way from the gaseous precursor to the film too far uphill, by a mean 1.6 to 1.9 eV a molecule (47% to 57% of the mean size). Their spread doesn't show this error, and how it's shared among the steps is unknown.", "A random 162 steps were searched again on PET-MAD alone, about three times as hard and from another seed. In rev-vdW-DF2 its top was over 0.1 eV lower (about 14% of a typical barrier) in 24, and that much higher in 11. Only 10 of the lower ones were converged saddles that lead to the products, and those were at most 0.5 eV lower.", "As a test of the program alone, VASP made r²SCAN+rVV10 single points on the same structures for 1099 steps of smaller fragments without spin. Its barriers differed from our DFT code's by a mean 0.004 eV (0.6% of their mean size), and by at most 0.03."], "outcome": "On the lowest proposed path DFT couldn't converge this step's saddle, so the barrier is only an estimate, which may be too high or too low. The top is no stationary point: DFT relaxed it with its reacting coordinates held where PET-MAD's path was highest, and with springs on any other bond within the adsorbate that was about to part. ", "in_rev-vdW-DF2": {"apart": {"Ti(NH2)Cl2*": "Ti to 1 N and 4 Ti; Cl to 1 Ti (×2); N to 1 Ti", "H*": "H to 1 Ti", "Ti(NH2)Cl*": "Ti to 1 N and 4 Ti; Cl to 1 Ti; N to 1 Ti"}, "at_the_top": {"bonds_to_the_slab_Å": {"Ti1–N(s)": [1.91], "Ti1–Ti(s)": [2.84, 2.84, 3.03, 3.09], "Cl2–Ti(s)": [2.78], "N4–Ti(s)": [2.26]}, "own_bonds_Å": {"Ti1–Cl3": 2.34, "Ti1–N4": 2.01, "N4–H5": 1.03, "N4–H6": 1.03, "Cl2–H7": 1.3}, "bader_charge_e": -0.13, "bader_charges_e": {"Ti1": 1.21, "Cl2": -0.4, "Cl3": -0.69, "N4": -1.28, "H5": 0.34, "H6": 0.35, "H7": 0.34}, "work_function_eV": {"clean": 3.17, "with_it": 3.57}, "d_band_centre_of_the_bonded_atoms_when_clean_eV": 0.79, "largest_move_of_a_slab_atom_Å": 0.19, "wavenumbers_cm-1": "177i 43 50 96 107 116 138 152 179 262 279 372 389 436 540 586 621 1430 2570 3306 3402", "structure_Å": "Ti1 0.00 0.00 1.87; Cl2 4.16 -1.37 2.67; Cl3 1.77 0.88 3.13; N4 -1.97 -0.19 2.22; H5 -2.18 -0.79 3.02; H6 -2.35 0.75 2.40; H7 3.27 -0.45 2.88; Ti(s) 0.23 -2.38 -0.08; Ti(s) -0.63 1.94 -0.10; Ti(s) 1.97 0.21 -0.16; Ti(s) -2.31 -0.64 0.03; N(s) -0.16 -0.22 -0.01; Ti(s) 4.36 -1.49 -0.10"}}, "notes": ["HCl* has no energy, as it relaxed to Cl* + H*."], "run_times": ["a search for a fragment's poses with the learned potential PET-MAD (102 atoms): 321 s on 16 vCPUs (AMD EPYC).", "a search for a step's saddles with the learned potential PET-MAD (103 atoms): 2,610 s on 16 vCPUs (AMD EPYC).", "rev-vdW-DF2 search for a saddle and its ends in our DFT code, with the learned potential PET-MAD choosing the steps, 2 runs (103 atoms): 1,126 to 3,256 s each on 16 vCPUs (Intel Xeon).", "rev-vdW-DF2 relaxation of a slab in our DFT code (96 atoms): 72 s on 16 vCPUs (Intel Xeon).", "rev-vdW-DF2 single point on a slab in our DFT code, with a search for lower electronic states, 2 runs (96 atoms): 50 to 317 s each on 16 vCPUs (AMD EPYC, Intel Xeon).", "r²SCAN+rVV10 single point on a slab in our DFT code, with a search for lower electronic states, 2 runs (96 to 103 atoms): 131 to 185 s each on 16 vCPUs (AMD EPYC, Intel Xeon).", "optB88-vdW single point on a slab in our DFT code, with a search for lower electronic states, 2 runs (96 to 103 atoms): 105 to 181 s each on 16 vCPUs (Intel Xeon).", "RPBE single point on a slab in our DFT code, with a search for lower electronic states, 2 runs (96 to 103 atoms): 47 to 70 s each on 16 vCPUs (AMD EPYC, Intel Xeon).", "searches for saddles and their ends with a learned potential, and not DFT (103 atoms): 40 s on one shared H100.", "rev-vdW-DF2 single point on a slab in our DFT code, with a search for lower electronic states (103 atoms): 150 s on 32 vCPUs (AMD EPYC).", "rev-vdW-DF2 force constants of an adsorbate by finite differences in our DFT code, 2 runs (103 atoms): 812 to 834 s each on 16 vCPUs (Intel Xeon)."]}